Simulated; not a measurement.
{"formula": "CaMoN3", "space_group": "C2/m", "property": "Seebeck coefficient against doping and temperature", "of": {"carriers": "electrons"}, "method": {"name": "Boltzmann equation at a constant relaxation time, on r²SCAN's bands with spin–orbit coupling", "program": "The DFT code and BoltzTraP2 26.3.1", "known_error": "In our only tests with gaps over 1 eV in r²SCAN, on three oxides and TiCoSb, whose gaps reach 2.2 eV, it fell short of all 14 measured coefficients, typically by a third."}, "notes": ["BoltzTraP2 interpolated the bands from 373 k-points that symmetry leaves distinct, and misses further points near the edges by about 1 meV.", "Each mass is that of one parabolic band with as many electrons and the same conductivity or Seebeck coefficient. Those are of the electrons alone, and count the undoped crystal's own among them.", "The values without an axis are for grains of all orientations side by side. In so low a symmetry the axes are the conductivity's principal ones, which are found anew at each doping and temperature.", "While one sign of carrier conducts, the coefficient depends on how the relaxation time changes with energy, and not on its length. The second set of values has scattering in proportion to the density of states, which in doped crystals missed measurements by more, nearly always falling short, and sometimes had the wrong sign.", "Doping only moves the Fermi level in the static crystal's bands, which is crude at 10²¹ per cm³. Phonon drag and polarons are left out, and whether the crystal can be so doped or so heated isn't calculated.", "The remaining notes are on the crystal's structure and ground state.", "The gap in r²SCAN is typically 20 to 30% too narrow, by our tests."], "caution": "Some of these results are doubtful; see the notes after them.", "values": {"net_doping_per_cm3": [1e+18, 1e+19, 1e+20, 1e+21], "seebeck_coefficient_microvolt_per_K": {"300 K": [-740, -542, -348, -171], "600 K": [-814, -617, -419, -222], "900 K": [-154, -594, -438, -239]}, "seebeck_coefficient_with_scattering_by_density_of_states_microvolt_per_K": {"300 K": [-636, -439, -249, -116], "600 K": [-790, -593, -397, -220], "900 K": [-186, -610, -453, -262]}, "seebeck_coefficient_by_axis_microvolt_per_K": {"best conducting": {"300 K": [-722, -524, -329, -196], "600 K": [-828, -632, -433, -234], "900 K": [-132, -598, -446, -245]}, "second": {"300 K": [-764, -566, -372, -152], "600 K": [-805, -607, -409, -215], "900 K": [-134, -590, -437, -238]}, "third": {"300 K": [-723, -525, -329, -143], "600 K": [-780, -582, -384, -185], "900 K": [-447, -584, -402, -200]}}, "conductivity_over_relaxation_time_1e18_per_ohm_m_s": {"300 K": [0.0099, 0.099, 0.97, 8.4], "600 K": [0.0075, 0.075, 0.74, 7.1], "900 K": [0.022, 0.068, 0.65, 6.2]}, "conductivity_over_relaxation_time_by_axis_1e18_per_ohm_m_s": {"best conducting": {"300 K": [0.013, 0.13, 1.3, 12], "600 K": [0.011, 0.11, 1.1, 11], "900 K": [0.037, 0.11, 1.0, 10]}, "second": {"300 K": [0.013, 0.13, 1.2, 10], "600 K": [0.0088, 0.088, 0.87, 8.0], "900 K": [0.026, 0.078, 0.74, 7.0]}, "third": {"300 K": [0.0041, 0.041, 0.39, 3.2], "600 K": [0.0025, 0.025, 0.24, 2.2], "900 K": [0.0046, 0.018, 0.18, 1.6]}}, "undoped_seebeck_coefficient_microvolt_per_K": {"600 K": 104, "900 K": 71}, "undoped_seebeck_coefficient_with_scattering_by_density_of_states_microvolt_per_K": {"600 K": 6, "900 K": 44}, "undoped_seebeck_coefficient_by_axis_microvolt_per_K": {"best conducting": {"600 K": 221, "900 K": 93}, "second": {"600 K": 33, "900 K": 96}, "third": {"600 K": -517, "900 K": -292}}, "undoped_conductivity_over_relaxation_time_1e18_per_ohm_m_s": {"600 K": 0.00036, "900 K": 0.022}, "undoped_conductivity_over_relaxation_time_by_axis_1e18_per_ohm_m_s": {"best conducting": {"600 K": 0.00062, "900 K": 0.036}, "second": {"600 K": 0.00039, "900 K": 0.025}, "third": {"600 K": 7.3e-05, "900 K": 0.0039}}, "undoped_carriers_of_each_sign_per_cm3": {"600 K": 2.2e+16, "900 K": 1.5e+18}, "fermi_level_above_the_conduction_band_bottom_eV": {"300 K": [-0.15, -0.09, -0.03, 0.04], "600 K": [-0.37, -0.25, -0.14, -0.01], "900 K": [-0.55, -0.42, -0.25, -0.06]}, "conductivity_mass_in_electron_masses": {"300 K": [2.8, 2.8, 2.9, 3.4], "600 K": [3.8, 3.8, 3.8, 4.0], "900 K": [4.3, 4.4, 4.4, 4.5]}, "seebeck_mass_in_electron_masses": {"300 K": [6.8, 6.8, 6.9, 7.5], "600 K": [6.0, 6.0, 6.0, 5.8], "900 K": [4.7, 4.7, 4.7, 4.4]}, "highest_power_factor_over_relaxation_time_1e10_W_per_m_K2_s": {"300 K": 25, "600 K": 35, "900 K": 36}, "doping_at_that_power_factor_per_cm3": {"300 K": 1e+21, "600 K": 1e+21, "900 K": 1e+21}, "seebeck_coefficient_at_that_power_factor_microvolt_per_K": {"300 K": -171, "600 K": -222, "900 K": -239}, "gap_of_these_bands_eV": 1.17}, "structure": {"cell": {"a": 12.263, "b": 3.693, "c": 6.378, "beta": 104.81}, "sites": [["Ca", "4i", 0.1234, 0, 0.3312], ["Mo", "4i", 0.3492, 0, 0.1418], ["N", "4i", 0.1783, 0, 0.9859], ["N", "4i", 0.3437, 0, 0.415], ["N", "4i", 0.4973, 0, 0.8916]], "relaxed_in": "r²SCAN", "starting_structure": "a calculated one from the Materials Project"}, "ground_state": {"method": "r²SCAN", "program": "dft", "energy_above_hull_meV_per_atom": 115, "magnetic_order": "none"}, "notes_on_the_results": {"notes": ["The undoped crystal's own electrons and holes change the coefficient by 10 μV/K or more up to 10¹⁹ per cm³ at 900 K, and the second set's often at heavier doping and lower temperature too. Those values hang on the gap, and on giving electrons and holes the same relaxation time. r²SCAN usually makes a gap too narrow. HSE06 gives these bands a gap of 1.73 eV.", "The bands have a gap of 1.17 eV, against a gap of 1.17 eV without spin–orbit coupling.", "Within 0.3 eV of their bottom, the conduction bands have minima at the zone-boundary point k = (0.5, 0.5, 0) (2 valleys). Here k is in the reciprocal axes of the conventional cell. Valleys with a barrier of under 15 meV between them count as one.", "The undoped values hang on the gap, and the coefficient above all on the assumption that electrons and holes have the same relaxation time. At 600 K they hold only for a perfect crystal, since a real one's defects can outnumber so few carriers. At 600 K the coefficient can be tens of μV/K off, since the sums count no state over 18 kT from the Fermi level. At 300 K the gap is too wide for the sums to give them.", "The highest power factor is sought among the dopings of 10¹⁷ to 10²¹ per cm³ that give the coefficient the carriers' own sign, and leave the Fermi level within 0.5 eV of the gap. At 300, 600 and 900 K it is still rising at one of those limits.", "The remaining notes are on the crystal's structure and ground state.", "Learned potentials relaxed some other structures of this formula and put them higher, and DFT didn't calculate them, so one may still be lower."]}, "run_times": {"this_property": ["r²SCAN+SOC single point with band energies, 3 runs (10 atoms, 72 k-points): from 12 s (bands at 33 k-points) to 48 s (bands at 294 k-points) on 16 vCPUs (Intel Xeon), summing to 78 s.", "BoltzTraP2, band interpolation and Boltzmann transport (10 atoms, 7 bands, 373 irreducible k-points): 7 s on 4 vCPUs (AMD EPYC).", "BoltzTraP2, band interpolation and search for valleys (10 atoms, 7 bands, 373 irreducible k-points): 5 s on 4 vCPUs (AMD EPYC).", "Together these used 22 vCPU-minutes."]}}